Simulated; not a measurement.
{"material": "amorphous SiO₂/largely crystalline HfO₂ with an oxide layer of U, at 10.9×10¹⁴ cations/cm²", "family": "thinner and thicker dipole layers between amorphous silica and largely crystalline hafnia", "design": {"dopant": "U", "codopant": null, "share": 50, "cations": 12}, "added_cations_1e14_per_cm2": {"U": 10.88}, "method": "Learned potentials made this structure. NEP89 quenched the two films, and PET-MAD relaxed them, and then, with every mass set to 25 u, melted the middle of the stack at 5000 K, held it at 3200 K for 4.5 ps, cooled it to 1400 K in 9 ps and then to 100 K, and relaxed it. r²SCAN at 500 eV (PAW, Γ point, dipole correction) then relaxed it for up to 12 steps, towards 0.12 eV/Å. Atoms tagged 0 stayed where the potentials put them, and those tagged 2 moved as one body. The undoped stacks' and crystalline oxides' values were calculated beforehand in the DFT code, with the same PAW files. A threshold shift is the vacuum step of a blank, which is the same stack with a layer of HfO₂, less this stack's. The blank's layer has as many cations as this one. What HSE06 adds to the blank is taken from a blank with eight. No cell was tested for whether bonds still join the silica to the hafnia.", "check_against_measurements": "At this dose the method failed its check. With La, Al and Y, mean shifts from the blank were 0.37 V off, where predicting no shift gives 0.29, though the three came out in the measured order. From the stack with no layer, which wasn't the check's zero, they were 0.20 V off. The measured values were interpolated or scaled from other doses, and the other elements and quantities are unchecked at this one. No measured shift was compared for U.", "limits": "There is no silicon channel, gate metal or fixed charge, and the layer was put at the interface by hand. The potentials have no explicit long-range electrostatics. PET-MAD's energies favour large dipoles more than r²SCAN's do, so it probably exaggerates differences between layers. The slab's free faces can set its gap. The melt's height is fixed by an assumed volume for each oxide, which the added thickness mostly repeats.", "note": "This is one small glass. Its step scatters from glass to glass by 0.6 to 1.2 V, depending on the layer, so only the mean of many is a prediction. A state's shares are as the DFT code divides it among the atoms, and another division would give other shares.", "zero_of_the_shifts": "The blank only adds HfO₂ to HfO₂, which should shift nothing, yet its vacuum step lies 0.41 ± 0.05 V from that of the stack with no layer, for an unknown cause. So the zero of these shifts is unsure by about that much, and those from the blank were mostly more negative than the measured ones. This layer's mean shift is negative from the blank and positive from the stack with no layer, so the calculation doesn't show which way it moves a threshold.", "threshold_shift_of_all_cells_V": {"mean": -0.301, "standard_error": 0.068, "cells": 117, "mean_from_the_stack_with_no_layer": 0.096}, "r2SCAN": {"vacuum_step_hafnia_less_silica_eV": -1.163, "slab_gap_eV": 1.223, "highest_filled_state_shares": {"O": 0.75, "Si": 0.0, "Hf": 0.01, "U": 0.24}, "lowest_empty_state_shares": {"O": 0.09, "Si": 0.0, "Hf": 0.0, "U": 0.91}, "threshold_shift_V": 0.151, "largest_force_left_eV_per_angstrom": 3.074, "dopants": {"U": {"effective_coordination_number": 4.42, "oxygen_bond_angstrom": 2.014, "share_of_its_oxygens_on_Si": 0.22, "share_of_its_oxygens_on_Hf": 0.48}}, "Si_O_Si_bridges": 42, "oxygens_on_one_Si": 12, "O_O_bonds": 0}, "structure_from_the_learned_potentials": {"cell_angstrom": [10.5, 10.5, 33.0], "elements": "O O Si O O O O O O Si Si O Si Si Si O O O Si O O O Si O O O Si Si O O Si O O O Si O Si O O Si O O O O O Si O Si O Si Si O O Si Si Si O O O O O Si O O O O Si Si O O O O Hf O O Hf Hf O O Hf O O O Hf O O O O O O O O O Hf O O O Hf Hf O O Hf O Hf O O Hf O Hf O Hf O O O Hf O Hf Hf O O O O O Hf Hf O Hf Hf Hf Hf O O O O O O Hf O O O O Hf O O O U O O O O O O U O U O O U O U O O O O O O U U O O O O O O O O O U O O U O O U O O O U O O U O", "tags": "011110111000001011111011111000010110111000100010011000110110111011010101211221211111222112112222112221111222212121111222221121121111112211222222111111111111111111111111111111111111111111111111", "positions_angstrom": [[4.499, 5.243, 8.316], [2.091, 2.566, 9.89], [1.868, 5.289, 12.969], [2.443, 8.538, 20.409], [0.732, 5.326, 17.212], [5.368, 9.921, 8.146], [8.512, 5.162, 16.213], [10.141, 0.54, 11.8], [0.957, 6.548, 12.519], [0.792, 3.009, 8.967], [7.914, 2.068, 6.693], [8.447, 5.785, 8.826], [2.76, 0.124, 5.952], [0.438, 2.083, 6.182], [7.845, 6.02, 10.308], [2.792, 8.955, 5.539], [3.409, 5.735, 13.24], [3.675, 0.1, 12.39], [9.87, 6.608, 12.252], [5.493, 1.547, 19.888], [9.627, 8.227, 12.06], [0.823, 3.657, 5.798], [3.034, 9.45, 11.484], [5.847, 1.286, 10.07], [9.895, 3.009, 12.731], [7.988, 1.826, 11.334], [10.178, 8.791, 15.351], [3.788, 9.513, 8.34], [1.086, 4.467, 8.248], [6.609, 2.054, 5.687], [2.963, 7.455, 6.37], [1.434, 9.373, 11.57], [4.731, 3.863, 6.062], [5.772, 1.712, 12.651], [4.96, 5.043, 9.89], [4.02, 1.155, 5.534], [2.892, 3.234, 11.136], [7.896, 3.126, 14.632], [7.408, 7.411, 10.954], [8.201, 5.135, 7.369], [9.337, 1.757, 5.939], [6.716, 5.608, 6.8], [9.266, 5.669, 11.088], [8.079, 3.522, 7.397], [2.84, 0.066, 7.571], [6.01, 0.874, 8.562], [4.317, 6.26, 10.732], [5.057, 2.26, 6.22], [9.622, 5.495, 6.599], [9.573, 2.023, 11.448], [6.606, 1.023, 11.462], [3.342, 8.028, 7.847], [1.396, 0.926, 5.492], [5.08, 5.308, 6.787], [4.264, 1.379, 13.164], [4.272, 6.743, 12.271], [7.493, 1.018, 7.883], [3.246, 2.523, 12.567], [4.292, 3.713, 10.496], [1.676, 6.366, 6.386], [6.551, 4.988, 10.223], [10.081, 9.833, 18.146], [10.074, 2.733, 10.043], [4.261, 6.503, 5.989], [3.478, 9.579, 9.934], [0.843, 7.788, 15.949], [0.707, 5.04, 6.736], [0.069, 9.584, 12.39], [0.707, 1.94, 7.764], [1.864, 4.381, 11.637], [5.08, 1.998, 7.833], [3.526, 8.132, 12.232], [9.066, 4.756, 25.969], [5.319, 4.972, 23.832], [2.226, 10.275, 15.392], [3.814, 2.169, 27.074], [7.314, 2.17, 27.076], [4.618, 10.109, 16.864], [5.563, 6.118, 27.449], [9.447, 6.87, 20.127], [2.088, 4.755, 23.856], [7.07, 9.24, 16.741], [5.9, 7.308, 23.022], [6.055, 0.27, 15.794], [0.31, 8.893, 25.693], [9.067, 3.314, 27.498], [3.814, 8.892, 25.69], [1.865, 10.094, 23.86], [8.085, 7.053, 18.435], [3.818, 6.17, 25.491], [10.312, 8.318, 18.658], [9.505, 2.504, 23.068], [7.308, 8.891, 25.691], [9.059, 10.005, 25.976], [7.312, 6.172, 25.491], [9.06, 0.87, 27.449], [3.147, 0.416, 21.227], [0.44, 5.969, 23.306], [5.562, 10.008, 25.979], [7.319, 3.642, 25.683], [2.063, 3.311, 27.492], [0.408, 1.106, 23.35], [1.941, 7.347, 23.592], [1.194, 4.359, 19.801], [0.069, 2.559, 20.56], [0.314, 6.172, 25.49], [5.567, 4.758, 25.968], [5.563, 0.873, 27.455], [0.311, 7.415, 27.079], [9.028, 0.019, 23.849], [3.813, 7.416, 27.079], [3.475, 5.632, 21.867], [9.058, 8.56, 27.503], [3.828, 2.629, 16.948], [8.985, 3.736, 21.287], [9.124, 5.158, 23.9], [3.958, 6.739, 23.393], [0.312, 2.169, 27.073], [2.062, 6.116, 27.445], [3.816, 3.64, 25.681], [2.062, 0.87, 27.446], [0.31, 0.921, 25.49], [3.296, 0.67, 18.768], [7.685, 1.727, 23.441], [7.309, 7.416, 27.08], [2.585, 3.209, 20.878], [1.598, 1.408, 20.069], [2.062, 10.003, 25.974], [1.548, 8.814, 22.21], [7.238, 5.676, 23.235], [6.266, 6.868, 15.294], [5.849, 9.41, 18.972], [8.104, 5.731, 21.343], [2.924, 5.194, 18.862], [3.82, 0.921, 25.492], [2.062, 8.559, 27.502], [3.404, 3.682, 22.621], [8.322, 7.716, 23.364], [7.31, 0.922, 25.493], [0.314, 3.641, 25.679], [5.559, 8.563, 27.508], [2.066, 4.755, 25.968], [9.063, 6.118, 27.447], [5.565, 3.316, 27.494], [0.849, 0.248, 18.531], [2.777, 0.503, 16.903], [0.913, 6.403, 19.631], [4.855, 2.154, 22.989], [7.349, 3.582, 22.623], [9.945, 9.911, 16.531], [8.159, 8.466, 20.811], [3.693, 8.828, 22.721], [7.234, 8.995, 22.467], [1.518, 2.283, 15.891], [8.204, 3.621, 17.705], [2.788, 8.48, 17.888], [3.134, 5.577, 16.338], [7.296, 7.206, 16.71], [8.008, 2.687, 19.73], [2.409, 3.848, 16.422], [8.224, 9.913, 13.447], [5.829, 10.186, 23.903], [1.145, 4.623, 14.299], [7.644, 0.779, 21.748], [9.598, 2.861, 16.784], [6.991, 1.589, 17.396], [3.997, 0.374, 23.045], [7.137, 8.508, 12.997], [0.254, 4.807, 21.689], [6.574, 9.919, 11.546], [8.776, 10.48, 18.926], [5.89, 9.476, 14.303], [0.235, 9.5, 14.0], [1.579, 2.882, 18.48], [0.04, 7.494, 21.884], [6.64, 4.536, 18.183], [2.234, 2.052, 23.235], [4.193, 9.106, 19.797], [9.5, 4.764, 19.375], [5.092, 6.67, 18.14], [9.456, 4.059, 14.484], [5.759, 6.98, 12.869], [9.138, 5.908, 13.552], [1.647, 6.951, 17.667], [8.823, 7.927, 15.183], [5.658, 9.828, 21.435], [5.265, 4.187, 20.771], [7.056, 0.79, 19.476], [4.455, 1.286, 14.768], [4.914, 7.406, 20.554], [4.953, 5.477, 19.546], [0.589, 0.081, 21.611]]}, "structure_after_r2SCAN": {"cell_angstrom": [10.5, 10.5, 33.0], "elements": "O O Si O O O O O O Si Si O Si Si Si O O O Si O O O Si O O O Si Si O O Si O O O Si O Si O O Si O O O O O Si O Si O Si Si O O Si Si Si O O O O O Si O O O O Si Si O O O O Hf O O Hf Hf O O Hf O O O Hf O O O O O O O O O Hf O O O Hf Hf O O Hf O Hf O O Hf O Hf O Hf O O O Hf O Hf Hf O O O O O Hf Hf O Hf Hf Hf Hf O O O O O O Hf O O O O Hf O O O U O O O O O O U O U O O U O U O O O O O O U U O O O O O O O O O U O O U O O U O O O U O O U O", "tags": "011110111000001011111011111000010110111000100010011000110110111011010101211221211111222112112222112221111222212121111222221121121111112211222222111111111111111111111111111111111111111111111111", "positions_angstrom": [[4.499, 5.243, 8.316], [2.076, 2.584, 9.914], [1.872, 5.418, 12.906], [2.783, 8.916, 20.267], [0.89, 5.702, 17.24], [5.368, 9.921, 8.146], [8.641, 5.27, 16.136], [10.03, 0.513, 11.607], [0.962, 6.676, 12.442], [0.792, 3.009, 8.967], [7.914, 2.068, 6.693], [8.447, 5.785, 8.826], [2.76, 0.124, 5.952], [0.438, 2.083, 6.182], [7.826, 6.11, 10.277], [2.792, 8.955, 5.539], [3.404, 5.849, 13.189], [3.525, 0.247, 12.225], [9.864, 6.662, 12.286], [5.828, 1.851, 19.802], [9.54, 8.301, 12.174], [0.823, 3.657, 5.798], [3.002, 9.458, 11.446], [5.828, 1.318, 10.061], [10.04, 2.97, 12.684], [7.968, 2.018, 11.35], [10.231, 9.019, 15.29], [3.788, 9.513, 8.34], [1.086, 4.467, 8.248], [6.609, 2.054, 5.687], [2.963, 7.455, 6.37], [1.409, 9.306, 11.552], [4.731, 3.863, 6.062], [5.774, 1.667, 12.647], [4.934, 5.132, 9.885], [4.02, 1.155, 5.534], [2.875, 3.335, 11.102], [8.082, 3.097, 14.55], [7.405, 7.542, 10.887], [8.201, 5.135, 7.369], [9.337, 1.757, 5.939], [6.716, 5.608, 6.8], [9.218, 5.8, 11.099], [8.079, 3.522, 7.397], [2.84, 0.066, 7.571], [6.01, 0.874, 8.562], [4.257, 6.366, 10.677], [5.057, 2.26, 6.22], [9.622, 5.495, 6.599], [9.575, 2.075, 11.393], [6.65, 1.112, 11.416], [3.342, 8.028, 7.847], [1.396, 0.926, 5.492], [5.08, 5.308, 6.787], [4.206, 1.446, 13.029], [4.303, 6.814, 12.229], [7.493, 1.018, 7.883], [3.258, 2.661, 12.539], [4.286, 3.796, 10.494], [1.676, 6.366, 6.386], [6.518, 5.118, 10.246], [10.437, 10.264, 18.001], [10.045, 2.787, 9.998], [4.261, 6.503, 5.989], [3.452, 9.558, 9.916], [0.935, 8.074, 15.89], [0.707, 5.04, 6.736], [0.048, 9.654, 12.324], [0.707, 1.94, 7.764], [1.859, 4.493, 11.59], [5.08, 1.998, 7.833], [3.67, 8.263, 12.262], [9.468, 5.204, 25.86], [5.68, 5.386, 23.706], [2.298, 10.144, 15.598], [4.217, 2.617, 26.966], [7.717, 2.618, 26.968], [5.07, 10.454, 16.636], [5.966, 6.566, 27.341], [9.791, 7.296, 20.048], [2.591, 5.252, 23.701], [7.279, 9.33, 16.412], [6.276, 7.662, 22.822], [6.436, 0.105, 15.205], [0.713, 9.34, 25.584], [9.47, 3.762, 27.39], [4.216, 9.339, 25.581], [2.249, 10.519, 23.726], [8.571, 7.412, 18.231], [4.221, 6.618, 25.382], [10.746, 8.778, 18.598], [9.895, 2.888, 22.94], [7.711, 9.338, 25.583], [9.461, 10.452, 25.867], [7.715, 6.62, 25.382], [9.462, 1.318, 27.34], [3.407, 0.762, 21.23], [0.852, 6.39, 23.193], [5.964, 10.456, 25.87], [7.721, 4.089, 25.574], [2.466, 3.759, 27.384], [0.8, 1.508, 23.248], [2.332, 7.781, 23.437], [1.512, 4.761, 19.725], [0.417, 2.951, 20.332], [0.717, 6.62, 25.381], [5.969, 5.206, 25.859], [5.966, 1.321, 27.346], [0.714, 7.863, 26.97], [9.417, 0.426, 23.759], [4.215, 7.864, 26.97], [3.835, 6.047, 21.627], [9.461, 9.008, 27.395], [4.093, 2.777, 16.801], [9.384, 4.11, 21.249], [9.532, 5.572, 23.778], [4.309, 7.077, 23.252], [0.715, 2.616, 26.964], [2.465, 6.564, 27.337], [4.219, 4.088, 25.572], [2.465, 1.317, 27.337], [0.713, 1.369, 25.381], [3.693, 0.735, 18.817], [8.074, 2.092, 23.353], [7.712, 7.863, 26.971], [2.919, 3.495, 20.649], [1.918, 1.689, 19.903], [2.465, 10.451, 25.865], [1.944, 9.229, 22.04], [7.625, 6.042, 23.145], [6.434, 6.904, 15.259], [6.324, 9.866, 18.806], [8.499, 6.112, 21.264], [3.246, 5.485, 18.662], [4.223, 1.369, 25.383], [2.465, 9.007, 27.393], [3.763, 4.053, 22.361], [8.698, 8.131, 23.218], [7.712, 1.369, 25.384], [0.717, 4.089, 25.57], [5.962, 9.01, 27.399], [2.469, 5.203, 25.859], [9.465, 6.566, 27.339], [5.968, 3.764, 27.385], [1.202, 0.723, 18.245], [3.338, 0.95, 16.416], [1.269, 6.788, 19.577], [5.159, 2.512, 22.724], [7.721, 3.974, 22.57], [9.972, 10.158, 16.43], [8.501, 8.846, 20.646], [4.118, 9.212, 22.656], [7.576, 9.352, 22.343], [1.866, 2.611, 15.636], [8.577, 3.993, 17.803], [3.213, 8.731, 17.71], [3.181, 5.959, 16.159], [7.515, 7.278, 16.63], [8.293, 3.124, 19.766], [2.455, 4.249, 16.58], [7.82, 10.116, 13.813], [6.262, 10.648, 23.784], [1.176, 4.785, 14.255], [8.025, 1.152, 21.656], [9.939, 3.209, 16.615], [7.462, 2.146, 17.485], [4.396, 0.714, 22.94], [7.118, 8.507, 12.889], [0.682, 5.165, 21.615], [6.801, 9.999, 11.466], [9.176, 10.912, 18.856], [5.64, 9.242, 14.012], [0.179, 9.794, 13.93], [1.871, 3.319, 18.217], [0.41, 7.902, 21.782], [6.997, 5.128, 18.25], [2.534, 2.561, 23.123], [4.516, 9.602, 19.507], [9.849, 5.144, 19.338], [5.38, 7.077, 18.028], [9.637, 4.011, 14.472], [5.827, 6.88, 12.773], [9.217, 5.86, 13.548], [1.887, 7.382, 17.581], [8.988, 8.0, 15.033], [6.053, 10.203, 21.314], [5.481, 4.49, 20.608], [7.422, 1.142, 19.434], [4.413, 1.217, 14.616], [5.232, 7.907, 20.344], [5.248, 5.901, 19.49], [0.927, 0.508, 21.461]]}, "run_times": ["melt and quench of 2 cells with the learned potential PET-MAD, 64 runs (192 atoms): 3,184 to 7,906 s each on 4 vCPUs (AMD EPYC, Intel Xeon).", "r²SCAN relaxation, 128 runs (192 atoms): 1,016 to 10,690 s each on 16 vCPUs (AMD EPYC, Intel Xeon).", "HSE06 single point, 4 runs (192 atoms): 844 to 1,442 s each on 16 vCPUs (AMD EPYC)."]}